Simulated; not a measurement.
{"formula": "Tl2Ag2TiS4", "space_group": "P4_2/mcm", "property": "relaxed structure and formation energy", "method": {"name": "r²SCAN+rVV10", "program": "our DFT code"}, "notes": ["A learned potential took the relaxation's first steps, and DFT finished it. No distortion of lower symmetry was looked for, except any that an order of spins or orbitals brings, so the crystal may be unstable against one.", "The values with spin–orbit coupling rest on a further run, with no atom moved. All the others leave it out. In our tests on six compounds, our DFT code and VASP differed by 0.01 eV per atom on average in the coupling's effect on the formation energy.", "The hull is built from a list of measured and predicted phases of these elements, in the same method. Most of those were relaxed by a learned potential and then loosely by DFT, which in a few left the potential's cell as it was.", "In our tests the cohesive energies of 22 transition metals missed by 0.4 eV per atom on average, and a compound carries its elements' errors in proportion.", "Without spin–orbit coupling, which lowers free atoms of Tl, Pb, Bi and Po, the cohesive energy is too high.", "Our list of phases has no other structure of this formula, so none was compared.", "r²SCAN+rVV10 puts Cu's and Ag's filled d levels too high, so such a compound's gap is typically 0.6 to 1.1 eV too narrow, and can close.", "With spin–orbit coupling a gap in r²SCAN+rVV10 is usually too narrow, so it needn't be nearer the real one than the gap without."], "values": {"formation_energy_eV_per_atom": -0.721, "energy_above_hull_meV_per_atom": 0, "cohesive_energy_eV_per_atom": 3.86, "band_gap_eV": 1.44, "gap_is_direct": false, "least_direct_gap_eV": 1.88, "density_g_per_cm3": 5.98, "volume_Å3_per_atom": 24.68, "magnetic_order": "none", "formation_energy_with_spin_orbit_eV_per_atom": -0.684, "band_gap_with_spin_orbit_eV": 1.33, "least_direct_gap_with_spin_orbit_eV": 1.81, "dimensions_of_bonding": 3, "is_polar": false, "nearest_neighbours_Å": {"Ti–S": 2.29, "Ag–S": 2.53, "Tl–S": 3.27}, "neighbours": {"Tl": "8 S (4 at 3.27 and 4 at 3.63 Å)", "Ag": "4 S at 2.53 Å and 2 Ti at 2.93 Å [AgS₄ tetrahedron, angles 98 to 119°]", "Ti": "4 S at 2.29 Å and 4 Ag at 2.93 Å [TiS₄ tetrahedron, angles 104 to 112°]", "S": "1 Ti at 2.29 Å, 2 Ag at 2.53 Å and 4 Tl (2 at 3.27 and 2 at 3.63 Å)"}, "shortest_distances_of_other_pairs_Å": {"Tl–Ti": 3.82, "Tl–Ag": 3.83}, "lowest_mixture_of_other_formulas": [{"formula": "TlAg5S3", "space_group": "P-62c", "share_of_atoms": 0.4, "formation_energy_eV_per_atom": -0.176, "structure_is_by_analogy": true}, {"formula": "Tl4TiS4", "space_group": "P2_1/c", "share_of_atoms": 0.4, "formation_energy_eV_per_atom": -0.832, "structure_is_from": "the Materials Project"}, {"formula": "TiS2", "space_group": "P-3m1", "share_of_atoms": 0.2, "formation_energy_eV_per_atom": -1.515, "structure_is_from": "the Materials Project"}], "energy_above_that_mixture_meV_per_atom": -14}, "structure": {"cell": {"a": 5.869, "c": 12.898}, "sites": [["Tl", "4i", 0.2465, 0.2465, 0], ["Ag", "4e", 0, 0.5, 0.25], ["Ti", "2b", 0, 0, 0.25], ["S", "8o", 0.2173, 0.2173, 0.3596]], "relaxed_in": "r²SCAN+rVV10", "before_relaxation": {"source": "a guess, made by putting other elements into another crystal's structure, and relaxing or resizing it with learned potentials", "space_group": "P4_2/mcm", "cell": {"a": 5.944, "c": 13.078}, "sites": [["Tl", "4i", 0.2381, 0.2381, 0], ["Ag", "4e", 0, 0.5, 0.25], ["Ti", "2b", 0, 0, 0.25], ["S", "8o", 0.214, 0.214, 0.3583]]}}, "notes_on_the_results": {"notes": ["Through its 8 S, Tl shares faces with 4 Tl, edges with 4 Tl, 4 Ag and 2 Ti, and corners with 8 Ag and 4 Ti. Through its 4 S, Ag shares edges with 4 Tl and 2 Ti, and corners with 8 Tl and 4 Ag (Ag–S–Ag 110°). Through its 4 S, Ti shares edges with 4 Tl and 4 Ag, and corners with 8 Tl.", "The formation energy is relative to hcp Tl, fcc Ag, ω-Ti (lower in r²SCAN+rVV10 than its usual form) and orthorhombic S₈.", "The relaxed crystal is itself among the listed phases, one built by analogy with a form of Rb₂Ag₂TiS₄.", "No moments survive from a start with parallel spins.", "The band gap is indirect, from M to Γ. The least direct gap lies at a point near k = (0.5, 0.5, 0.25). Here k is in the reciprocal axes of the conventional cell."], "on_the_method": {"known_error": "On compounds with a large volume per atom in our tests, it missed measured formation enthalpies by 0.06 eV per atom and volumes by 1.7% on average. Its competing phases and elements may have used any of our builds. Put on one zero, their energies agreed within 0.13 meV per atom in nine of ten, but about one magnetic run in fifty ended in another state."}}, "run_times": {"relaxation_and_ground_state": ["The learned potential PET-MAD, first guess at the structure, which DFT may not use (18 atoms): 16 s on 4 vCPUs (AMD EPYC).", "Our DFT code, r²SCAN+rVV10 single point, 2 runs (18 atoms): 6 s (16 k-points) and 14 s (18 k-points, spin-polarised) on 4 vCPUs (AMD EPYC).", "Our DFT code, r²SCAN+rVV10 relaxation (18 atoms, 18 k-points, 7 steps): 16 s on 4 vCPUs (AMD EPYC).", "Our DFT code, r²SCAN+rVV10 relaxation (18 atoms, 100 k-points, 2 steps): 13 s on 16 vCPUs (AMD EPYC).", "Our DFT code, r²SCAN+rVV10 single point with band energies (18 atoms, 32 k-points, bands at 25 k-points): 6 s on 16 vCPUs (AMD EPYC).", "Our DFT code, r²SCAN+rVV10 single point with band energies (18 atoms, 32 k-points, bands at 11 k-points): 11 s on 4 vCPUs (AMD EPYC).", "Our DFT code, r²SCAN+rVV10+SOC single point with band energies, 2 runs (18 atoms, 16 k-points): 13 s (with a search for the band edges over many further k-points) and 16 s (bands at 11 k-points) on 16 vCPUs (Intel Xeon).", "Together these used 17 vCPU-minutes."]}}